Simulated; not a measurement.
{"subject": "A step of wet etching: the Ge–N bond of GeF₃–NHGe(OH)₃, attacked in water by H₃PO₄, with 3 further water molecules", "context": "The cluster is a free molecule that stands for one site of the oxidised surface of a nitride of Ge, with no lattice to hold it. The etchant is met in hot phosphoric acid. Clusters and etchants are crossed systematically, so this needn't be a workable etch, and one step's rate isn't a film's etch rate.", "cluster_smiles": "[OH][Ge]([OH])([OH])[NH:2][Ge:1]([F])([F])[F]", "etchant_smiles": "[OH:3]P(O)(O)=O", "numbered_atoms": "1 is the centre, 2 leaves it, and 3 or an atom like it attacks. Protons on N, O, S and halogens are free to move, so the names are of the starting forms.", "total_charge": 0, "method": {"search": "A learned potential (OrbMol-v2), with a correction for the solvent that we fitted to DFT, searched at random for the complexes, intermediates and saddles, with protons passing directly or by way of the other molecules. It kept only paths on which the named etchant breaks the named bond, though a water may bind the centre too, and which leave the cluster's other bonds whole. So an attack by another of the molecules, on another bond or on a capping group may be faster. Most of that search ran on a quicker network that we taught to copy the potential, which then refined the lowest. All structures are closed shells, so no path by way of radicals, or of the solid's own electrons and holes, was searched.", "structures_and_vibrations": "B3LYP-D4 in PySCF, in a C-PCM continuum of water with SMD's radii (but at least 2 Å for metals), then converged the lowest candidates, followed each saddle downhill to both its ends by relaxations in short steps, and gave the vibrations, by differences of its forces. Its basis is def2-SVP on H to F, and def2-TZVP on heavier atoms without the main groups' f functions, with diffuse functions on N, chalcogens and halogens. Every structure, vibration and energy here is from DFT or beyond. ", "energies": "Final energies are single points by PySCF, in the def2-TZVPD basis with density fitting, in SMD's continuum of water at 25 °C, with SMD18's radii for Br and I and at least 2 Å for each metal. Elements past Kr have def2's scalar-relativistic core potentials, and there is no other relativity, no spin–orbit coupling and no counterpoise correction. The second continuum is C-PCM, with 1.2 times the van der Waals radii (1.32 Å for H, and at least 2.4 Å for metals) and no surface tensions. The values in a vacuum are on the same structures. There most ions with two or more negative charges don't bind their last electrons, which only the basis holds in. CCSD(T) is a composite estimate of its basis limit in a vacuum, with ωB97M-V's solvation energy added: Hartree–Fock in quadruple zeta, MP2's correlation extrapolated from triple and quadruple zeta (both by PySCF), and Psi4's DLPNO-CCSD(T) less its local MP2 in triple zeta, with its normal cut-offs, but for a tight one on pairs and looser ones on triples. The bases are jun-cc-pV(n+d)Z for H, B to F and Al to Cl, cc-pwCVnZ for the d block, and aug-cc-pwCVnZ less its highest diffuse shell for the heavier p block, with core potentials from Cu on. The d block's outer cores and the heavier p block's d shells are correlated, and other cores are frozen. On 14 small reactions of ours, the local approximation was 0.014 eV (0.6% of their mean size) from canonical CCSD(T) on average, and at most 0.04 eV (3%), and bound every complex a little too weakly.", "charges_and_bond_orders": "Charges, Wiberg's bond orders (both in intrinsic atomic orbitals) and frontier levels are ωB97M-V's in SMD. Atoms are numbered by their lines in that point's own structure, and angles are in degrees.", "free_energies": "A free energy adds to each method's energy the zero-point and thermal terms of a rigid rotor and harmonic oscillator, with Grimme's free-rotor entropy for soft modes, at 1 mol/L. Each state is the lowest arrangement that was found for it, with no symmetry number or entropy of conformers, so values are for one bond. Changes of conformer and of hydrogen bonds, the moves of protons away from an intermediate's centre or within the reactants' and products' complexes, and a metal's uptake of water are all taken to be fast.", "barriers_and_rates": "The barrier is the largest rise in free energy along the path, from the separate reactants, their complex, or any intermediate that is reached before that rise's top. B3LYP-D4, with estimated thermal terms, judges which minima off the path are so reached. But where such a minimum seemed deep enough to raise the barrier, and its way in lay within about 30 kJ/mol of that top, ωB97M-V at 25 °C settles it for all methods. Every method's barrier is along the path that is lowest by ωB97M-V, which needn't be its own lowest. Rates are Eyring's, with no tunnelling or recrossing. The continuum is that of pure water at 25 °C at every temperature, which is a rough stand-in for a hot or concentrated bath, and its own entropy is counted in the energy. Bringing molecules together costs a gas's entropy here, so a barrier from the separate reactants probably grows too fast with temperature, by roughly 15 kJ/mol in 100 K, and these rates give no reliable activation energy."}, "known_errors": "These calculations missed their check against measurements, in every method. On 31 measured rates of molecules in water, ωB97M-V's barriers are 13 kJ/mol (17%) off on average, which is over a hundredfold in rate. It orders 49 of 53 clearly different pairs of molecules' rates rightly, but its differences are about as far off as the measured ones are large. Against 19 etch rates of Si, Ge and their compounds, each taken as one site's barrier, it's 27 kJ/mol (30%) off, and orders only 16 of 21 clear pairs rightly, so it doesn't predict selectivities. Its 22 activation energies are 30 kJ/mol (51%) too low on average. No molecule tested an oxidation, fluoride's attack on Si, or any bond of Si or Ge but Si–O, and nothing tested HfO₂, ZrO₂, a low-k film or any III–V compound but AlN. In our own tests, three new searches in place of the one, with an earlier and less thorough way of following them up, moved 102 barriers by 4 kJ/mol (6%) on average, 13 of them by over 10, and by at most 26. Converging and vibrating the structures again in a triple-zeta basis on every atom moved 21 smaller cases' barriers by 1.2 kJ/mol (1.4%) on average, and by at most 4. The forces leave out the grid's response. Adding it, on a finer grid, moved 34 structures' free energies by 0.3 kJ/mol on average (0.4% of a typical barrier), and by at most 3.", "separate_reactants": {"about": "The zero of every level is the cluster alone at 1 mol/L, and the etchant together with its waters at 1 mol/L, each in the continuum.", "cluster": {"centre": "Ge6", "centre's_charge": 1.94, "centre's_neighbours": [{"atoms": "Ge6–N5", "group": "NH(Ge), which leaves", "length_ang": 1.775, "bond_order": 0.92, "charge": -1.1, "hydrogen_bonds_accepted": 0}, {"atoms": "Ge6–F7", "group": "F", "length_ang": 1.742, "bond_order": 0.66, "charge": -0.55, "hydrogen_bonds_accepted": 0, "angle_from_the_leaving_atom": 116}, {"atoms": "Ge6–F8", "group": "F", "length_ang": 1.739, "bond_order": 0.67, "charge": -0.55, "hydrogen_bonds_accepted": 0, "angle_from_the_leaving_atom": 112}, {"atoms": "Ge6–F9", "group": "F", "length_ang": 1.742, "bond_order": 0.66, "charge": -0.55, "hydrogen_bonds_accepted": 0, "angle_from_the_leaving_atom": 116}], "highest_filled_eV": -10.963, "lowest_empty_eV": 0.204, "imaginary_modes_counted_as_real_per_cm": ["19i"]}, "etchant_with_its_waters": {"molecules": "H₃PO₄ + 3 H₂O", "highest_filled_eV": -11.023, "imaginary_modes_counted_as_real_per_cm": ["14i"]}}, "mechanism": "associative: the centre takes a new group, and the bond breaks afterwards", "lowest_path_found": [{"point": "the reactants' complex", "molecules": "Ge₂H₄NO₃F₃ + H₃PO₄ + 3 H₂O", "free_energy_at_25_C_kJ_per_mol": {"ωB97M-V": 20.2, "PBE0-D3(BJ)": 16.8, "r²SCAN-D4": 14.9, "LC-ωPBE-D3(BJ)": 22.0, "ωB97M-V in C-PCM": 22.2}, "energy_without_thermal_terms_by_ωB97M-V_kJ_per_mol": -52.8, "centre": "Ge6", "centre's_charge": 1.92, "centre's_neighbours": [{"atoms": "Ge6–N5", "group": "NH(Ge), which leaves", "length_ang": 1.772, "bond_order": 0.92, "charge": -1.1, "hydrogen_bonds_accepted": 0}, {"atoms": "Ge6–F7", "group": "F", "length_ang": 1.735, "bond_order": 0.67, "charge": -0.54, "hydrogen_bonds_accepted": 0, "angle_from_the_leaving_atom": 116}, {"atoms": "Ge6–F8", "group": "F", "length_ang": 1.751, "bond_order": 0.65, "charge": -0.56, "hydrogen_bonds_accepted": 0, "angle_from_the_leaving_atom": 111}, {"atoms": "Ge6–F9", "group": "F", "length_ang": 1.742, "bond_order": 0.66, "charge": -0.55, "hydrogen_bonds_accepted": 0, "angle_from_the_leaving_atom": 118}]}, {"point": "held point 1", "what": "No lower saddle was found for this part, in which Ge6–O12 forms and H23 moves from O12 to O16. In its place this is the structure relaxed with Ge6–O12 held apart, from which DFT falls to the bonded side when it's let go.", "force_left_on_that_bond_eV_per_ang": 0.1, "free_energy_at_25_C_kJ_per_mol": {"ωB97M-V": 23.0, "PBE0-D3(BJ)": 18.4, "r²SCAN-D4": 17.2, "LC-ωPBE-D3(BJ)": 22.9, "ωB97M-V in C-PCM": 34.9}, "energy_without_thermal_terms_by_ωB97M-V_kJ_per_mol": -50.0, "centre": "Ge6", "centre's_charge": 1.94, "centre's_neighbours": [{"atoms": "Ge6–N5", "group": "NH(Ge), which leaves", "length_ang": 1.774, "bond_order": 0.91, "charge": -1.09, "hydrogen_bonds_accepted": 0}, {"atoms": "Ge6–F7", "group": "F", "length_ang": 1.734, "bond_order": 0.67, "charge": -0.54, "hydrogen_bonds_accepted": 0, "angle_from_the_leaving_atom": 114}, {"atoms": "Ge6–F8", "group": "F", "length_ang": 1.743, "bond_order": 0.66, "charge": -0.55, "hydrogen_bonds_accepted": 0, "angle_from_the_leaving_atom": 114}, {"atoms": "Ge6–F9", "group": "F", "length_ang": 1.741, "bond_order": 0.66, "charge": -0.55, "hydrogen_bonds_accepted": 0, "angle_from_the_leaving_atom": 116}, {"atoms": "Ge6–O12", "group": "OH(P)", "length_ang": 3.457, "bond_order": 0, "charge": -0.89, "hydrogen_bonds_accepted": 0, "angle_from_the_leaving_atom": 79}]}, {"point": "intermediate 1", "what": "an adduct", "molecules": "Ge₂H₇PNO₇F₃ + 3 H₂O", "free_energy_at_25_C_kJ_per_mol": {"ωB97M-V": -33.4, "PBE0-D3(BJ)": -33.9, "r²SCAN-D4": -43.8, "LC-ωPBE-D3(BJ)": -33.0, "ωB97M-V in C-PCM": -35.6}, "energy_without_thermal_terms_by_ωB97M-V_kJ_per_mol": -108.5, "centre": "Ge6", "centre's_charge": 1.83, "centre's_neighbours": [{"atoms": "Ge6–N5", "group": "NH(Ge), which leaves", "length_ang": 1.804, "bond_order": 0.85, "charge": -1.09, "hydrogen_bonds_accepted": 0}, {"atoms": "Ge6–F7", "group": "F", "length_ang": 1.787, "bond_order": 0.57, "charge": -0.56, "hydrogen_bonds_accepted": 1, "angle_from_the_leaving_atom": 123}, {"atoms": "Ge6–F8", "group": "F", "length_ang": 1.773, "bond_order": 0.6, "charge": -0.58, "hydrogen_bonds_accepted": 0, "angle_from_the_leaving_atom": 127}, {"atoms": "Ge6–F9", "group": "F", "length_ang": 1.813, "bond_order": 0.55, "charge": -0.62, "hydrogen_bonds_accepted": 0, "angle_from_the_leaving_atom": 95}, {"atoms": "Ge6–O14", "group": "O(P)", "length_ang": 1.942, "bond_order": 0.45, "charge": -0.95, "hydrogen_bonds_accepted": 0, "angle_from_the_leaving_atom": 88}]}, {"point": "saddle 1", "what": "Between the two ends of its descents, H28 moves from O16 to N5.", "unstable_mode_per_cm": "978i", "that_mode_mostly_changes": ["N5–H28", "O16–H28"], "free_energy_at_25_C_kJ_per_mol": {"ωB97M-V": -6.4, "PBE0-D3(BJ)": -14.7, "r²SCAN-D4": -25.4, "LC-ωPBE-D3(BJ)": -8.0, "ωB97M-V in C-PCM": 3.1}, "energy_without_thermal_terms_by_ωB97M-V_kJ_per_mol": -83.8, "centre": "Ge6", "centre's_charge": 1.86, "centre's_neighbours": [{"atoms": "Ge6–N5", "group": "NH(Ge), which leaves", "length_ang": 1.896, "bond_order": 0.68, "charge": -0.98, "hydrogen_bonds_accepted": 1}, {"atoms": "Ge6–F7", "group": "F", "length_ang": 1.762, "bond_order": 0.63, "charge": -0.57, "hydrogen_bonds_accepted": 0, "angle_from_the_leaving_atom": 122}, {"atoms": "Ge6–F8", "group": "F", "length_ang": 1.78, "bond_order": 0.6, "charge": -0.56, "hydrogen_bonds_accepted": 1, "angle_from_the_leaving_atom": 124}, {"atoms": "Ge6–F9", "group": "F", "length_ang": 1.811, "bond_order": 0.56, "charge": -0.61, "hydrogen_bonds_accepted": 0, "angle_from_the_leaving_atom": 91}, {"atoms": "Ge6–O14", "group": "O(P)", "length_ang": 1.885, "bond_order": 0.53, "charge": -0.96, "hydrogen_bonds_accepted": 0, "angle_from_the_leaving_atom": 89}], "other_changing_bonds": [{"atoms": "N5–H28", "length_ang": 1.29, "bond_order": 0.43}, {"atoms": "O16–H28", "length_ang": 1.233, "bond_order": 0.4}]}, {"point": "intermediate 2", "what": "an adduct", "molecules": "Ge₂H₆PNO₇F₃⁻ + H₃O⁺ + 2 H₂O", "free_energy_at_25_C_kJ_per_mol": {"ωB97M-V": -13.7, "PBE0-D3(BJ)": -24.2, "r²SCAN-D4": -35.4, "LC-ωPBE-D3(BJ)": -15.0, "ωB97M-V in C-PCM": 2.3}, "energy_without_thermal_terms_by_ωB97M-V_kJ_per_mol": -105.9, "centre": "Ge6", "centre's_charge": 1.87, "centre's_neighbours": [{"atoms": "Ge6–N5", "group": "NH₂(Ge), which leaves", "length_ang": 1.947, "bond_order": 0.59, "charge": -0.89, "hydrogen_bonds_accepted": 0}, {"atoms": "Ge6–F7", "group": "F", "length_ang": 1.83, "bond_order": 0.51, "charge": -0.59, "hydrogen_bonds_accepted": 1, "angle_from_the_leaving_atom": 88}, {"atoms": "Ge6–F8", "group": "F", "length_ang": 1.81, "bond_order": 0.55, "charge": -0.61, "hydrogen_bonds_accepted": 0, "angle_from_the_leaving_atom": 89}, {"atoms": "Ge6–F9", "group": "F", "length_ang": 1.764, "bond_order": 0.64, "charge": -0.56, "hydrogen_bonds_accepted": 0, "angle_from_the_leaving_atom": 121}, {"atoms": "Ge6–O14", "group": "O(P)", "length_ang": 1.78, "bond_order": 0.7, "charge": -0.94, "hydrogen_bonds_accepted": 0, "angle_from_the_leaving_atom": 119}]}, {"point": "saddle 2", "what": "Between the two ends of its descents, Ge6–O16 forms.", "unstable_mode_per_cm": "65i", "that_mode_mostly_changes": ["Ge6–O16"], "free_energy_at_25_C_kJ_per_mol": {"ωB97M-V": -14.2, "PBE0-D3(BJ)": -11.9, "r²SCAN-D4": -24.5, "LC-ωPBE-D3(BJ)": -9.3, "ωB97M-V in C-PCM": -10.4}, "energy_without_thermal_terms_by_ωB97M-V_kJ_per_mol": -105.6, "note": "By ωB97M-V, with the thermal terms, it lies under a neighbouring minimum, and so is no barrier from that side.", "centre": "Ge6", "centre's_charge": 1.87, "centre's_neighbours": [{"atoms": "Ge6–N5", "group": "NH₂(Ge), which leaves", "length_ang": 2.008, "bond_order": 0.52, "charge": -0.89, "hydrogen_bonds_accepted": 0}, {"atoms": "Ge6–F7", "group": "F", "length_ang": 1.79, "bond_order": 0.59, "charge": -0.59, "hydrogen_bonds_accepted": 0, "angle_from_the_leaving_atom": 177}, {"atoms": "Ge6–F8", "group": "F", "length_ang": 1.773, "bond_order": 0.6, "charge": -0.56, "hydrogen_bonds_accepted": 1, "angle_from_the_leaving_atom": 90}, {"atoms": "Ge6–F9", "group": "F", "length_ang": 1.769, "bond_order": 0.62, "charge": -0.57, "hydrogen_bonds_accepted": 0, "angle_from_the_leaving_atom": 88}, {"atoms": "Ge6–O14", "group": "O(P)", "length_ang": 1.805, "bond_order": 0.62, "charge": -0.93, "hydrogen_bonds_accepted": 0, "angle_from_the_leaving_atom": 87}, {"atoms": "Ge6–O16", "group": "OH₂", "length_ang": 3.16, "bond_order": 0.04, "charge": -0.76, "hydrogen_bonds_accepted": 1, "angle_from_the_leaving_atom": 77}]}, {"point": "intermediate 3", "what": "an adduct", "molecules": "Ge₂H₉PNO₈F₃ + 2 H₂O", "free_energy_at_25_C_kJ_per_mol": {"ωB97M-V": -73.4, "PBE0-D3(BJ)": -66.2, "r²SCAN-D4": -85.5, "LC-ωPBE-D3(BJ)": -69.3, "ωB97M-V in C-PCM": -69.2}, "energy_without_thermal_terms_by_ωB97M-V_kJ_per_mol": -169.8, "centre": "Ge6", "centre's_charge": 1.81, "centre's_neighbours": [{"atoms": "Ge6–N5", "group": "NH₂(Ge), which leaves", "length_ang": 2.019, "bond_order": 0.49, "charge": -0.88, "hydrogen_bonds_accepted": 0}, {"atoms": "Ge6–F7", "group": "F", "length_ang": 1.798, "bond_order": 0.56, "charge": -0.6, "hydrogen_bonds_accepted": 0, "angle_from_the_leaving_atom": 178}, {"atoms": "Ge6–F8", "group": "F", "length_ang": 1.826, "bond_order": 0.52, "charge": -0.59, "hydrogen_bonds_accepted": 1, "angle_from_the_leaving_atom": 89}, {"atoms": "Ge6–F9", "group": "F", "length_ang": 1.808, "bond_order": 0.55, "charge": -0.61, "hydrogen_bonds_accepted": 0, "angle_from_the_leaving_atom": 89}, {"atoms": "Ge6–O14", "group": "O(P)", "length_ang": 1.873, "bond_order": 0.51, "charge": -0.95, "hydrogen_bonds_accepted": 0, "angle_from_the_leaving_atom": 85}, {"atoms": "Ge6–O16", "group": "OH₂", "length_ang": 1.969, "bond_order": 0.44, "charge": -0.69, "hydrogen_bonds_accepted": 0, "angle_from_the_leaving_atom": 89}]}, {"point": "saddle 3", "what": "Between the two ends of its descents, H24 moves from O16 to O15.", "unstable_mode_per_cm": "518i", "that_mode_mostly_changes": ["O16–H24", "O15–H24"], "free_energy_at_25_C_kJ_per_mol": {"ωB97M-V": -69.5, "PBE0-D3(BJ)": -68.6, "r²SCAN-D4": -88.5, "LC-ωPBE-D3(BJ)": -69.0, "ωB97M-V in C-PCM": -68.2}, "energy_without_thermal_terms_by_ωB97M-V_kJ_per_mol": -154.8, "centre": "Ge6", "centre's_charge": 1.81, "centre's_neighbours": [{"atoms": "Ge6–N5", "group": "NH₂(Ge), which leaves", "length_ang": 2.036, "bond_order": 0.47, "charge": -0.88, "hydrogen_bonds_accepted": 0}, {"atoms": "Ge6–F7", "group": "F", "length_ang": 1.801, "bond_order": 0.56, "charge": -0.61, "hydrogen_bonds_accepted": 0, "angle_from_the_leaving_atom": 177}, {"atoms": "Ge6–F8", "group": "F", "length_ang": 1.835, "bond_order": 0.51, "charge": -0.59, "hydrogen_bonds_accepted": 1, "angle_from_the_leaving_atom": 87}, {"atoms": "Ge6–F9", "group": "F", "length_ang": 1.812, "bond_order": 0.54, "charge": -0.62, "hydrogen_bonds_accepted": 0, "angle_from_the_leaving_atom": 89}, {"atoms": "Ge6–O14", "group": "O(P)", "length_ang": 1.876, "bond_order": 0.51, "charge": -0.96, "hydrogen_bonds_accepted": 0, "angle_from_the_leaving_atom": 84}, {"atoms": "Ge6–O16", "group": "OH₂", "length_ang": 1.929, "bond_order": 0.49, "charge": -0.73, "hydrogen_bonds_accepted": 1, "angle_from_the_leaving_atom": 89}], "other_changing_bonds": [{"atoms": "O15–H24", "length_ang": 1.212, "bond_order": 0.41}, {"atoms": "O16–H24", "length_ang": 1.204, "bond_order": 0.42}]}, {"point": "intermediate 4", "what": "an adduct", "molecules": "Ge₂H₉PNO₈F₃ + 2 H₂O", "free_energy_at_25_C_kJ_per_mol": {"ωB97M-V": -74.2, "PBE0-D3(BJ)": -74.5, "r²SCAN-D4": -94.0, "LC-ωPBE-D3(BJ)": -73.0, "ωB97M-V in C-PCM": -79.5}, "energy_without_thermal_terms_by_ωB97M-V_kJ_per_mol": -160.7, "centre": "Ge6", "centre's_charge": 1.79, "centre's_neighbours": [{"atoms": "Ge6–N5", "group": "NH₂(Ge), which leaves", "length_ang": 2.027, "bond_order": 0.49, "charge": -0.88, "hydrogen_bonds_accepted": 0}, {"atoms": "Ge6–F7", "group": "F", "length_ang": 1.843, "bond_order": 0.49, "charge": -0.59, "hydrogen_bonds_accepted": 1, "angle_from_the_leaving_atom": 88}, {"atoms": "Ge6–F8", "group": "F", "length_ang": 1.813, "bond_order": 0.54, "charge": -0.62, "hydrogen_bonds_accepted": 0, "angle_from_the_leaving_atom": 89}, {"atoms": "Ge6–F9", "group": "F", "length_ang": 1.841, "bond_order": 0.49, "charge": -0.6, "hydrogen_bonds_accepted": 1, "angle_from_the_leaving_atom": 88}, {"atoms": "Ge6–O14", "group": "O(P)", "length_ang": 1.96, "bond_order": 0.44, "charge": -0.95, "hydrogen_bonds_accepted": 0, "angle_from_the_leaving_atom": 83}, {"atoms": "Ge6–O16", "group": "OH", "length_ang": 1.845, "bond_order": 0.63, "charge": -0.83, "hydrogen_bonds_accepted": 1, "angle_from_the_leaving_atom": 175}]}, {"point": "saddle 4", "what": "Between the two ends of its descents, Ge6–N5 breaks.", "unstable_mode_per_cm": "41i", "that_mode_mostly_changes": ["N5–Ge6"], "free_energy_at_25_C_kJ_per_mol": {"ωB97M-V": -13.0, "PBE0-D3(BJ)": -12.1, "r²SCAN-D4": -27.7, "LC-ωPBE-D3(BJ)": -8.2, "ωB97M-V in C-PCM": -14.6}, "energy_without_thermal_terms_by_ωB97M-V_kJ_per_mol": -95.9, "centre": "Ge6", "centre's_charge": 1.86, "centre's_neighbours": [{"atoms": "Ge6–N5", "group": "NH₂(Ge), which leaves", "length_ang": 3.161, "bond_order": 0.05, "charge": -0.95, "hydrogen_bonds_accepted": 0}, {"atoms": "Ge6–F7", "group": "F", "length_ang": 1.835, "bond_order": 0.51, "charge": -0.6, "hydrogen_bonds_accepted": 1, "angle_from_the_leaving_atom": 99}, {"atoms": "Ge6–F8", "group": "F", "length_ang": 1.85, "bond_order": 0.48, "charge": -0.58, "hydrogen_bonds_accepted": 1, "angle_from_the_leaving_atom": 77}, {"atoms": "Ge6–F9", "group": "F", "length_ang": 1.77, "bond_order": 0.6, "charge": -0.59, "hydrogen_bonds_accepted": 0, "angle_from_the_leaving_atom": 169}, {"atoms": "Ge6–O14", "group": "O(P)", "length_ang": 1.821, "bond_order": 0.62, "charge": -0.94, "hydrogen_bonds_accepted": 0, "angle_from_the_leaving_atom": 74}, {"atoms": "Ge6–O16", "group": "OH", "length_ang": 1.778, "bond_order": 0.78, "charge": -0.85, "hydrogen_bonds_accepted": 0, "angle_from_the_leaving_atom": 69}]}, {"point": "the products' complex", "molecules": "GeH₃PO₅F₃⁻ + GeH₆NO₃⁺ + 2 H₂O", "free_energy_at_25_C_kJ_per_mol": {"ωB97M-V": -49.6, "PBE0-D3(BJ)": -52.1, "r²SCAN-D4": -64.9, "LC-ωPBE-D3(BJ)": -48.9, "ωB97M-V in C-PCM": -31.6}, "energy_without_thermal_terms_by_ωB97M-V_kJ_per_mol": -137.1, "centre": "Ge6", "centre's_charge": 1.87, "centre's_neighbours": [{"atoms": "Ge6–N5", "group": "NH₃(Ge), which leaves", "length_ang": 5.206, "bond_order": 0, "charge": -0.76, "hydrogen_bonds_accepted": 0}, {"atoms": "Ge6–F7", "group": "F", "length_ang": 1.884, "bond_order": 0.45, "charge": -0.58, "hydrogen_bonds_accepted": 2}, {"atoms": "Ge6–F8", "group": "F", "length_ang": 1.804, "bond_order": 0.55, "charge": -0.62, "hydrogen_bonds_accepted": 0}, {"atoms": "Ge6–F9", "group": "F", "length_ang": 1.768, "bond_order": 0.62, "charge": -0.57, "hydrogen_bonds_accepted": 0}, {"atoms": "Ge6–O10", "group": "O(P)", "length_ang": 1.82, "bond_order": 0.61, "charge": -0.93, "hydrogen_bonds_accepted": 1}, {"atoms": "Ge6–O17", "group": "OH", "length_ang": 1.772, "bond_order": 0.79, "charge": -0.86, "hydrogen_bonds_accepted": 0}]}], "barrier": {"at_25_C_kJ_per_mol": {"ωB97M-V": 61.2, "PBE0-D3(BJ)": 62.4, "r²SCAN-D4": 66.3, "LC-ωPBE-D3(BJ)": 64.8, "ωB97M-V in C-PCM": 64.9}, "range_over_the_methods_kJ_per_mol": 5.1, "that_range_as_percent_of_ωB97M-V's_barrier": 8, "by_ωB97M-V_it_runs": "from intermediate 4 to saddle 4", "its_parts_by_ωB97M-V_kJ_per_mol": {"energy_in_a_vacuum": 96.4, "the_continuum": -31.6, "zero_point_energy": -1.8, "thermal_enthalpy": 0.7, "minus_T_times_entropy": -2.5}, "the_same_rise_by_the_structures'_B3LYP-D4_kJ_per_mol": 57.4}, "rates": [{"celsius": 25, "barrier_by_ωB97M-V_kJ_per_mol": 61.2, "log10_of_the_rate_per_second_with_1_mol_per_L_of_etchant": {"ωB97M-V": 2.1, "PBE0-D3(BJ)": 1.9, "r²SCAN-D4": 1.2, "LC-ωPBE-D3(BJ)": 1.4, "ωB97M-V in C-PCM": 1.4}}, {"celsius": 80, "barrier_by_ωB97M-V_kJ_per_mol": 60.9, "log10_of_the_rate_per_second_with_1_mol_per_L_of_etchant": {"ωB97M-V": 3.9, "PBE0-D3(BJ)": 3.7, "r²SCAN-D4": 3.1, "LC-ωPBE-D3(BJ)": 3.3, "ωB97M-V in C-PCM": 3.3}}, {"celsius": 160, "barrier_by_ωB97M-V_kJ_per_mol": 60.5, "log10_of_the_rate_per_second_with_1_mol_per_L_of_etchant": {"ωB97M-V": 5.7, "PBE0-D3(BJ)": 5.5, "r²SCAN-D4": 5.0, "LC-ωPBE-D3(BJ)": 5.2, "ωB97M-V in C-PCM": 5.0}}], "net_reaction": {"about": "That bond's reaction with the neutral reagent, between separate molecules in the continuum with no explicit water, each at 1 mol/L but for water, which is pure. Against eight measured equilibria, ωB97M-V's net reactions are 28 kJ/mol (109%) too favourable for the four in which HF replaces a borate's OH, and 6 (47%) off on average for the rest.", "smiles": "O=P(O)(O)O + [OH][Ge]([OH])([OH])[NH][Ge]([F])([F])[F] >> O=P(O)(O)[O][Ge]([F])([F])[F] + [NH2][Ge]([OH])([OH])[OH]", "free_energy_at_25_C_kJ_per_mol": {"ωB97M-V": 20.4, "PBE0-D3(BJ)": 21.2, "r²SCAN-D4": 18.0, "LC-ωPBE-D3(BJ)": 22.8, "CCSD(T)": 21.1, "ωB97M-V in C-PCM": 20.8}, "energy_without_thermal_terms_by_ωB97M-V_kJ_per_mol": 19.9}, "other_saddles_or_held_points": {"about": "These are the structures' own B3LYP-D4 energies, with no thermal terms, above the reactants' complex. None is on the paths above.", "list": [{"between": ["the products' complex", "intermediate 3"], "is_a_saddle": true, "energy_kJ_per_mol": -13.4, "changing_bonds_ang": ["N–Ge 3.35", "O–H 1.55", "O–H 1.02"]}, {"between": ["intermediate 1", "an adduct"], "is_a_saddle": true, "energy_kJ_per_mol": 6.5, "changing_bonds_ang": ["O–H 1.22", "O–H 1.19"]}]}, "starts_in_the_search": 8835, "series": ["MF₃–NHM(OH)₃, in which what changes is the element M", "GeF₃–NHGe(OH)₃ with each etchant"], "structures_ang": {"the separate cluster": ["O 1.039 1.197 2.059", "Ge 0.008 0.064 1.167", "O 0.820 -1.444 0.696", "O -1.320 -0.127 2.325", "N -0.553 0.661 -0.472", "Ge -0.127 0.010 -2.067", "F 1.577 -0.070 -2.419", "F -0.810 0.944 -3.364", "F -0.643 -1.625 -2.378", "H 1.825 1.457 1.552", "H 1.351 -1.845 1.404", "H -2.018 -0.716 1.994", "H -1.149 1.492 -0.496"], "the reactants' complex": ["O -1.261 -1.091 -0.970", "Ge -1.573 -0.574 0.704", "O -2.698 0.788 0.457", "O -2.270 -1.892 1.663", "N -0.087 -0.059 1.622", "Ge 0.629 1.531 1.931", "F -0.402 2.901 1.671", "F 1.066 1.700 3.619", "F 2.167 1.892 1.197", "O -1.959 2.699 -1.276", "P -0.731 2.200 -2.132", "O 0.367 1.879 -1.053", "O -1.115 0.817 -2.793", "O -0.373 3.197 -3.161", "O 1.602 -2.425 1.774", "O 1.188 -2.187 -0.924", "O 2.193 0.218 -1.734", "H -0.387 -1.571 -1.026", "H -3.092 1.124 1.280", "H -2.919 -2.413 1.161", "H 0.555 -0.843 1.835", "H -2.275 2.043 -0.592", "H 1.112 1.232 -1.337", "H -1.206 0.060 -2.136", "H 1.230 -3.197 2.230", "H 2.522 -2.372 2.076", "H 1.410 -2.995 -1.411", "H 1.383 -2.370 0.028", "H 1.902 -0.682 -1.438", "H 3.023 0.390 -1.264"], "held point 1": ["O -1.060 -0.938 -0.980", "Ge -1.216 -0.595 0.754", "O -2.457 0.675 0.752", "O -1.627 -2.090 1.629", "N 0.312 -0.037 1.585", "Ge 0.834 1.548 2.187", "F -0.352 2.803 2.016", "F 1.246 1.552 3.880", "F 2.281 2.193 1.467", "O -2.090 2.702 -1.027", "P -0.926 2.407 -2.059", "O 0.353 2.242 -1.166", "O -1.201 1.004 -2.724", "O -0.867 3.481 -3.072", "O 1.308 -2.157 -1.161", "O 2.119 0.442 -1.665", "O 0.918 -3.450 1.208", "H -0.217 -1.441 -1.166", "H -2.702 0.983 1.641", "H -2.330 -2.601 1.192", "H 0.960 -0.794 1.823", "H -2.234 1.997 -0.338", "H 1.031 1.510 -1.392", "H -1.170 0.229 -2.077", "H 1.266 -2.652 -0.301", "H 1.486 -2.818 -1.848", "H 1.875 -0.484 -1.430", "H 2.920 0.637 -1.155", "H 1.508 -3.210 1.939", "H 0.032 -3.140 1.487"], "intermediate 1": ["O 0.993 -0.479 -3.949", "Ge 0.512 -0.112 -2.276", "O -1.251 -0.348 -2.100", "O 0.818 1.631 -2.061", "N 1.514 -1.234 -1.256", "Ge 1.798 -1.134 0.523", "F 2.943 0.027 1.253", "F 0.916 -2.007 1.789", "F 3.084 -2.412 0.537", "O -0.271 0.885 2.981", "P -0.710 0.658 1.518", "O -1.322 1.987 1.012", "O -1.815 -0.432 1.571", "O 0.447 0.259 0.606", "O 2.113 1.611 3.356", "O -2.522 1.846 -1.197", "O -1.748 -2.295 -0.215", "H 0.446 -0.016 -4.604", "H -1.463 -1.099 -1.495", "H 0.628 1.906 -1.149", "H 2.131 -1.867 -1.764", "H 0.697 1.233 3.146", "H -1.846 1.949 0.104", "H -1.783 -1.184 0.886", "H 2.567 1.152 2.619", "H 2.255 2.559 3.200", "H -2.122 1.024 -1.589", "H -3.466 1.652 -1.082", "H -2.542 -2.853 -0.262", "H -1.000 -2.906 -0.103"], "saddle 1": ["O -0.962 -1.810 -1.162", "Ge 0.270 -2.302 0.020", "O 1.223 -3.696 -0.502", "O -0.544 -2.886 1.469", "N 1.453 -0.858 0.355", "Ge 1.088 0.315 1.798", "F 0.577 -0.284 3.375", "F 1.178 2.090 1.698", "F 2.825 0.291 2.308", "O -2.542 2.107 1.063", "P -1.581 1.170 0.254", "O -2.597 0.134 -0.360", "O -0.768 1.895 -0.768", "O -0.720 0.355 1.264", "O 0.242 -1.057 -3.487", "O 1.352 0.633 -1.675", "O -1.079 3.679 2.547", "H -0.575 -1.561 -2.043", "H 1.722 -3.531 -1.319", "H -1.128 -2.218 1.866", "H 2.408 -1.224 0.448", "H -2.043 2.781 1.637", "H -2.109 -0.658 -0.734", "H 0.561 1.200 -1.419", "H -0.303 -0.683 -4.198", "H 0.797 -1.731 -3.911", "H 1.036 0.070 -2.427", "H 1.443 -0.118 -0.701", "H -1.027 4.596 2.234", "H -0.196 3.300 2.370"], "intermediate 2": ["O -1.660 1.210 0.112", "Ge -1.954 -0.137 -0.968", "O -2.062 -1.718 -0.230", "O -3.486 0.024 -1.826", "N -0.576 -0.172 -2.358", "Ge 1.333 -0.163 -1.975", "F 1.190 -1.926 -1.507", "F 1.421 1.541 -2.578", "F 2.510 -0.638 -3.200", "O 0.640 2.341 0.273", "P 1.889 1.555 0.545", "O 2.177 1.129 1.959", "O 3.179 2.377 0.074", "O 1.887 0.214 -0.325", "O -1.660 0.612 2.799", "O 0.583 -0.616 2.847", "O 0.269 -2.428 0.992", "H -0.729 1.624 0.115", "H -1.252 -1.988 0.275", "H -3.643 0.926 -2.153", "H -0.775 -1.017 -2.916", "H -0.768 0.627 -2.980", "H 1.267 0.092 2.507", "H 3.075 2.815 -0.789", "H -2.417 0.055 3.037", "H -1.776 0.825 1.841", "H -0.336 -0.149 2.867", "H 0.520 -1.338 2.141", "H 0.367 -3.356 1.258", "H 0.787 -2.321 0.164"], "saddle 2": ["O 0.236 0.065 -2.495", "Ge 0.989 1.311 -1.488", "O 2.444 0.744 -0.697", "O 1.349 2.633 -2.610", "N -0.225 1.989 -0.156", "Ge -1.105 0.727 1.135", "F -1.799 -0.397 2.343", "F -2.678 1.038 0.377", "F -0.764 1.897 2.417", "O -0.044 -3.073 1.075", "P -0.382 -2.118 -0.001", "O 0.552 -2.308 -1.257", "O -1.877 -2.280 -0.456", "O -0.170 -0.600 0.346", "O 1.770 -2.020 2.874", "O 1.954 0.523 1.901", "O -2.441 -0.298 -2.118", "H -0.756 0.048 -2.448", "H 2.308 0.604 0.288", "H 1.897 3.328 -2.208", "H 0.288 2.696 0.388", "H -3.063 -0.399 -2.856", "H 0.537 -1.514 -1.864", "H 1.909 -0.392 2.281", "H -2.174 -1.599 -1.135", "H 1.106 -2.451 2.287", "H 2.566 1.013 2.470", "H 1.376 -2.043 3.760", "H -2.829 0.366 -1.520", "H -0.973 2.510 -0.635"], "intermediate 3": ["O -0.050 0.394 -2.472", "Ge 0.956 1.362 -1.380", "O 2.441 0.499 -0.965", "O 1.446 2.881 -2.149", "N 0.088 1.997 0.193", "Ge -0.630 0.648 1.513", "F -1.258 -0.594 2.652", "F -2.295 0.926 0.818", "F -0.836 1.984 2.714", "O 0.051 -3.148 0.709", "P -0.442 -2.084 -0.199", "O 0.248 -2.193 -1.621", "O -1.999 -2.220 -0.412", "O -0.141 -0.628 0.232", "O 1.985 -1.992 2.279", "O 1.200 0.426 2.205", "O -2.624 0.051 -1.689", "H -1.022 0.402 -2.259", "H 2.263 -0.322 -0.474", "H 1.789 2.761 -3.050", "H 0.753 2.612 0.681", "H -3.418 0.249 -2.209", "H 0.205 -1.336 -2.125", "H 1.547 -0.553 2.234", "H -2.377 -1.474 -0.962", "H 1.337 -2.503 1.732", "H 1.332 0.817 3.085", "H 2.845 -2.117 1.848", "H -2.701 0.549 -0.847", "H -0.693 2.607 -0.083"], "saddle 3": ["O 0.653 0.279 -2.626", "Ge 1.418 1.339 -1.420", "O 2.638 0.545 -0.425", "O 2.144 2.631 -2.387", "N 0.078 2.044 -0.266", "Ge -0.724 0.806 1.136", "F -1.462 -0.341 2.313", "F -2.347 1.072 0.322", "F -0.990 2.241 2.212", "O 0.482 -2.921 0.616", "P -0.326 -2.079 -0.313", "O 0.178 -2.223 -1.806", "O -1.817 -2.564 -0.272", "O -0.269 -0.557 -0.069", "O 1.626 -1.668 2.568", "O 1.031 0.573 1.902", "O -3.420 -0.812 -1.303", "H 0.976 0.447 -3.528", "H 2.304 0.450 0.493", "H 2.726 3.209 -1.864", "H 0.466 2.871 0.207", "H -4.355 -0.957 -1.089", "H 0.368 -1.340 -2.234", "H 1.320 -0.529 2.290", "H -2.487 -1.936 -0.712", "H 1.194 -2.231 1.842", "H 1.230 1.225 2.595", "H 1.204 -1.918 3.406", "H -3.138 -0.052 -0.747", "H -0.699 2.395 -0.840"], "intermediate 4": ["O -0.175 0.399 2.849", "Ge -1.506 0.934 1.829", "O -1.174 2.370 0.837", "O -2.749 1.287 3.032", "N -2.090 -0.440 0.640", "Ge -1.106 -0.716 -1.111", "F -0.840 -2.473 -0.622", "F -2.688 -1.150 -1.883", "F -1.370 1.069 -1.477", "O 2.596 1.118 0.381", "P 1.942 -0.032 -0.395", "O 2.775 -1.277 0.007", "O 2.062 0.238 -1.929", "O 0.462 -0.217 -0.047", "O 1.660 -3.490 -0.539", "O -0.110 -0.868 -2.657", "O 1.399 3.249 0.806", "H 0.571 0.065 2.324", "H -1.239 2.125 -0.116", "H -3.525 1.735 2.654", "H -2.068 -1.334 1.149", "H 0.438 3.009 0.855", "H 2.361 -2.197 -0.241", "H 0.018 -1.797 -2.906", "H 1.476 3.876 0.069", "H 1.902 -3.829 -1.416", "H 1.264 -0.191 -2.415", "H 0.717 -3.220 -0.612", "H 2.078 2.037 0.517", "H -3.080 -0.278 0.415"], "saddle 4": ["O -1.150 -0.119 4.119", "Ge -0.692 0.039 2.404", "O 0.884 -0.801 2.339", "O -0.494 1.781 2.012", "N -1.696 -0.619 1.054", "Ge -1.161 -0.785 -2.057", "F -0.722 -2.562 -2.178", "F -1.536 1.008 -1.798", "F -0.919 -0.532 -3.792", "O 2.918 -0.381 -0.857", "P 1.741 -1.274 -0.999", "O 1.465 -2.195 0.240", "O 1.956 -2.295 -2.185", "O 0.450 -0.439 -1.283", "O -0.012 2.578 -0.394", "O -2.832 -1.257 -1.677", "O 2.434 2.265 -0.859", "H -2.020 0.269 4.314", "H 1.314 -0.941 3.199", "H -0.088 2.307 2.721", "H -1.906 -1.613 1.161", "H 2.682 2.620 -1.728", "H 1.264 -1.698 1.097", "H 1.124 -2.759 -2.424", "H 2.649 1.294 -0.890", "H -0.555 1.973 -0.972", "H -3.359 -0.475 -1.443", "H -0.177 2.284 0.566", "H 1.007 2.434 -0.613", "H -2.571 -0.109 0.922"], "the products' complex": ["O -2.165 0.753 -3.249", "Ge -1.342 0.587 -1.708", "O -2.307 1.166 -0.365", "O -0.777 -1.080 -1.642", "N 0.262 1.674 -1.770", "Ge -0.866 -1.521 2.182", "F -1.474 0.256 2.033", "F -0.243 -3.196 2.428", "F -0.489 -1.129 3.865", "O 0.377 -1.173 0.901", "P 1.857 -0.612 1.010", "O 1.766 0.900 0.560", "O 2.670 -1.311 -0.117", "O 2.444 -0.814 2.351", "O 1.864 -1.222 -2.553", "O 0.301 2.332 2.106", "O -2.430 -2.132 1.616", "H -2.614 1.610 -3.358", "H -1.991 0.845 0.513", "H -0.401 -1.276 -0.753", "H 0.888 1.421 -0.975", "H 0.685 2.514 2.978", "H 1.244 1.504 1.204", "H 2.343 -1.261 -1.089", "H 0.888 -1.283 -2.462", "H 2.133 -2.017 -3.040", "H 0.045 2.677 -1.704", "H 0.781 1.518 -2.644", "H -3.040 -1.403 1.419", "H -0.408 1.674 2.263"]}, "run_times": ["search by a learned potential (OrbMol-v2) plus a model of solvation (30 atoms): 897 s on 32 vCPUs (AMD EPYC).", "convergence of saddles, with the descents to their ends, by B3LYP-D4 in C-PCM water, in PySCF, 8 runs (30 atoms): 725 to 3,330 s each on 16 vCPUs (AMD EPYC, Intel Xeon).", "relaxation of the lowest candidates by B3LYP-D4 in C-PCM water, in PySCF, 9 runs (30 atoms): 92 to 1,209 s each on 16 vCPUs (AMD EPYC, Intel Xeon).", "vibrations by B3LYP-D4 in C-PCM water, in PySCF, 12 runs (30 atoms): 997 to 2,962 s each on 32 vCPUs (AMD EPYC, Intel Xeon).", "def2-TZVPD single points in PySCF, in four functionals in SMD water, and in ωB97M-V also in C-PCM and a vacuum, 14 runs (30 atoms): 1,120 to 1,732 s each on 8 vCPUs (AMD EPYC, Intel Xeon).", "search by a learned potential (OrbMol-v2) plus a model of solvation, 3 runs (11 to 17 atoms): 84 to 428 s each on 16 vCPUs (AMD EPYC, Intel Xeon).", "relaxation of the lowest candidates by B3LYP-D4 in C-PCM water, in PySCF (13 atoms): 312 s on 8 vCPUs (Intel Xeon).", "vibrations by B3LYP-D4 in C-PCM water, in PySCF, 3 runs (11 to 17 atoms): 121 to 215 s each on 16 vCPUs (AMD EPYC, Intel Xeon).", "relaxation of the lowest candidates by B3LYP-D4 in C-PCM water, in PySCF, 4 runs (8 to 17 atoms): 66 to 596 s each on 4 vCPUs (AMD EPYC, Intel Xeon).", "search by a learned potential (OrbMol-v2) plus a model of solvation, 2 runs (8 to 10 atoms): 161 to 231 s each on 4 vCPUs (AMD EPYC).", "vibrations by B3LYP-D4 in C-PCM water, in PySCF, 2 runs (8 to 10 atoms): 79 to 147 s each on 4 vCPUs (AMD EPYC).", "def2-TZVPD single points in PySCF, in four functionals in SMD water, and in ωB97M-V also in C-PCM and a vacuum, 5 runs (8 to 17 atoms): 117 to 296 s each on 4 vCPUs (AMD EPYC, Intel Xeon)."]}